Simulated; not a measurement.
{"material": "Au(111) on Nb₂C(01−11) (anti-CdI₂ structure)", "family": "metal films on conducting carbides and nitrides", "design": {"metal": "Au(111)", "substrate": "Nb2C(01-11)"}, "interface": "Au(111) on Nb₂C(01−11) (anti-CdI₂ structure)", "metal_structure": "fcc", "model": "A clean film on a clean face, at 0 K. It is strained to a common cell with at least six of its atoms to a layer, and never to a smaller one or a multiple of that, even where the two lattices match, so it usually meets the face at many different sites. The work of adhesion is the work to part them, or twice the metal's surface energy if that is less. The contact angle follows from it by the Young–Dupré equation.", "method": "r²SCAN+rVV10 with PAW at 450 eV, in the DFT code. The learned potential PET-MAD searched for the face's reconstruction and the film's placing, and DFT relaxed the lowest that it found, with the ceramic's lower half held and the film's outer layers rigid. There is no dipole correction. Each material's crystal and surface energy, and an insulator's band edges, were calculated once beforehand, and aren't among this design's timed runs.", "check_against_measurements": {"summary": "The work of adhesion was compared with published wetting, mostly read at second hand (Samsonov 1980, Xiao 1996, Nicholas 1998, Frage 2002, and others). Nearly all is of liquid drops, whose works were divided by 0.78, the median ratio of the liquids' measured tensions to the calculated surface energies. Only six pairs on these crystals were scored, too few for a verdict. Changes between Ag, Cu, Co and Ni on TiN were 0.89 J/m² off, against 1.68 for predicting none. The one change of substrate was 2.7 J/m² off, against a single doubtful angle for Co on ZrN, so the least change is supported only for a change of metal. On TiN and TiC, Ag, Cu, Co and Sn came out 0.5 to 1.2 J/m² too high. Pairs that reacted in the laboratory or were disputed were left out, though some are allowed here, such as Co on TiC. The angle was not scored, and the height is unchecked. Those six are all on the rock salt structure. Two that were found later, Cu on Mo₂C and Ag on Ti₂SnC, were missed by 0.1 and 0.2 J/m². The second was calculated to wet fully, so its value is just twice silver's surface energy. The other structures are unchecked, as are films of Sb, Bi and compounds.", "properties": {"work of adhesion": {"bar": "missed, with an error in a change of 1.30 J/m² where at most 0.45 was allowed, on 4 independent changes where 8 were needed", "least_change_taken_as_resolved": "1.5 J/m²"}}}, "caution": "Some of these results are doubtful; see the notes after them.", "work_of_adhesion_J_per_m2": 2.45, "work_to_part_J_per_m2": 2.98, "work_to_part_before_sides_relax_J_per_m2": 3.4, "work_to_part_by_PET_MAD_J_per_m2": 2.37, "given_back_as_sides_relax_J_per_m2": {"film": 0.29, "ceramic": 0.14}, "contact_angle_degrees": 0, "metal_surface_energy_J_per_m2": 1.22, "ceramic_surface_energy_mean_of_both_faces_J_per_m2": 2.74, "first_layer_above_highest_ceramic_atom_angstrom": 2.17, "first_layer_to_nearest_ceramic_atom": {"Au–Nb": {"least_angstrom": 2.66, "mean_angstrom": 2.85, "film_atoms": 14, "film_atoms_near_the_least": 12, "near_means_within_angstrom": 0.35}, "Au–C": {"least_angstrom": 2.29, "mean_angstrom": 3.08, "film_atoms": 14, "film_atoms_near_the_least": 3, "near_means_within_angstrom": 0.35}}, "in_the_top_angstrom_of_a_cell_of_the_bare_face": "1 C and 2 Nb", "area_angstrom2": 106.2, "film_principal_strains": [0.0396, 0.0024], "angle_as_laid_between_film_shortest_in_plane_bond_and_face_shortest_repeat_degrees": 15.6, "k_mesh": [4, 2, 1], "crystals": ["Nb₂C is indexed in P-3m1, with a = 3.127 Å, c = 4.972 Å, as DFT relaxed it. It started from the Materials Project's entry mp-2318, which PET-MAD relaxed first."], "structure_relaxed_by_PET_MAD": {"cell_angstrom": [[1.563, 5.661, 0.0], [-17.198, 5.661, 0.0], [0.0, 0.0, 27.872]], "elements": ["Nb", "Nb", "Nb", "Nb", "Nb", "Nb", "C", "C", "C", "C", "C", "C", "Nb", "Nb", "Nb", "Nb", "Nb", "Nb", "Nb", "Nb", "Nb", "Nb", "Nb", "Nb", "C", "C", "C", "C", "C", "C", "Nb", "Nb", "Nb", "Nb", "Nb", "Nb", "Nb", "Nb", "Nb", "Nb", "Nb", "Nb", "C", "C", "C", "C", "C", "C", "Nb", "Nb", "Nb", "Nb", "Nb", "Nb", "Nb", "Nb", "Nb", "Nb", "Nb", "Nb", "C", "C", "C", "C", "C", "C", "Nb", "Nb", "Nb", "Nb", "Nb", "Nb", "Au", "Au", "Au", "Au", "Au", "Au", "Au", "Au", "Au", "Au", "Au", "Au", "Au", "Au", "Au", "Au", "Au", "Au", "Au", "Au", "Au", "Au", "Au", "Au", "Au", "Au", "Au", "Au", "Au", "Au", "Au", "Au", "Au", "Au", "Au", "Au", "Au", "Au", "Au", "Au", "Au", "Au", "Au", "Au", "Au", "Au", "Au", "Au", "Au", "Au", "Au", "Au", "Au", "Au", "Au", "Au"], "positions_angstrom": [[-12.508, 6.728, 5.521], [-9.381, 6.728, 5.521], [-6.254, 6.728, 5.521], [-3.127, 6.728, 5.521], [-15.635, 6.728, 5.521], [-1.564, 1.067, 5.521], [-14.072, 8.199, 5.5], [-10.945, 8.199, 5.5], [-7.818, 8.199, 5.5], [-6.254, 2.538, 5.5], [-0.0, 2.538, 5.5], [-3.127, 2.538, 5.5], [-12.507, 9.68, 5.826], [-10.944, 4.019, 5.826], [-7.817, 4.019, 5.826], [-4.69, 4.019, 5.826], [-15.634, 9.68, 5.826], [-1.563, 4.019, 5.826], [-14.071, 8.012, 7.8], [-10.944, 8.012, 7.8], [-7.817, 8.012, 7.8], [-6.254, 2.35, 7.8], [0.0, 2.35, 7.8], [-3.126, 2.35, 7.8], [-12.508, 9.547, 7.972], [-10.944, 3.886, 7.972], [-7.817, 3.886, 7.972], [-4.69, 3.886, 7.972], [-15.635, 9.547, 7.972], [-1.563, 3.886, 7.972], [-15.635, 5.413, 8.168], [-12.508, 5.413, 8.168], [-9.381, 5.413, 8.168], [-6.254, 5.413, 8.168], [-0.0, 5.413, 8.168], [-3.127, 5.413, 8.168], [-12.519, 9.319, 10.178], [-10.947, 3.653, 10.183], [-7.811, 3.674, 10.181], [-4.686, 3.689, 10.184], [-15.64, 9.338, 10.173], [-1.561, 3.687, 10.178], [-15.643, 5.19, 10.374], [-12.517, 5.172, 10.373], [-9.39, 5.176, 10.385], [-6.252, 5.204, 10.388], [-0.0, 5.206, 10.383], [-3.119, 5.217, 10.371], [-14.08, 6.702, 10.474], [-10.959, 6.692, 10.488], [-7.831, 6.704, 10.487], [-4.687, 6.736, 10.476], [-0.006, 1.061, 10.481], [-3.115, 1.084, 10.484], [-14.094, 10.698, 12.56], [-12.543, 5.0, 12.556], [-9.387, 4.997, 12.58], [-6.223, 5.069, 12.591], [-0.002, 5.052, 12.561], [-3.11, 5.1, 12.539], [-14.084, 6.501, 12.677], [-10.985, 6.466, 12.682], [-7.848, 6.505, 12.668], [-4.673, 6.602, 12.647], [0.006, 0.894, 12.678], [-1.536, 6.609, 12.66], [-12.528, 7.956, 12.888], [-9.438, 7.915, 12.898], [-6.304, 7.973, 12.865], [-4.676, 2.382, 12.901], [-15.593, 7.989, 12.854], [-1.514, 2.376, 12.924], [-28.211, 14.868, 14.968], [-30.105, 17.765, 15.178], [-22.59, 15.07, 15.051], [-24.608, 17.494, 15.319], [-28.899, 11.982, 15.151], [-31.086, 14.974, 14.974], [-15.768, 11.726, 15.128], [-17.943, 13.663, 15.508], [-19.893, 15.655, 14.994], [-23.433, 12.203, 15.367], [-25.359, 14.732, 15.025], [-15.176, 14.635, 15.106], [-18.742, 10.844, 15.098], [-20.708, 12.819, 15.508], [-27.287, 14.59, 17.587], [-29.446, 16.439, 17.564], [-22.328, 13.439, 17.7], [-24.356, 15.515, 17.57], [-26.501, 17.406, 17.711], [-30.219, 13.642, 17.461], [-15.109, 10.008, 17.524], [-17.22, 12.019, 17.638], [-19.445, 14.148, 17.746], [-21.479, 16.206, 17.622], [-25.142, 12.71, 17.701], [-14.345, 12.86, 17.532], [-16.433, 14.905, 17.665], [-20.146, 11.226, 17.689], [-26.834, 12.918, 20.004], [-28.956, 14.94, 20.004], [-21.809, 11.705, 20.004], [-23.931, 13.727, 20.004], [-26.052, 15.749, 20.004], [-28.174, 17.77, 20.004], [-14.662, 8.47, 20.004], [-16.783, 10.492, 20.004], [-18.905, 12.514, 20.004], [-21.027, 14.536, 20.004], [-23.149, 16.557, 20.004], [-13.88, 11.3, 20.004], [-16.002, 13.322, 20.004], [-18.124, 15.344, 20.004], [-27.728, 16.153, 22.372], [-29.85, 18.175, 22.372], [-22.702, 14.94, 22.372], [-24.824, 16.962, 22.372], [-28.509, 13.322, 22.372], [-30.631, 15.344, 22.372], [-15.555, 11.705, 22.372], [-17.677, 13.727, 22.372], [-19.799, 15.749, 22.372], [-23.484, 12.109, 22.372], [-25.606, 14.131, 22.372], [-14.773, 14.535, 22.372], [-18.458, 10.896, 22.372], [-20.58, 12.918, 22.372]]}, "structure_relaxed_by_DFT": {"cell_angstrom": [[1.563, 5.661, 0.0], [-17.198, 5.661, 0.0], [0.0, 0.0, 27.872]], "elements": ["Nb", "Nb", "Nb", "Nb", "Nb", "Nb", "C", "C", "C", "C", "C", "C", "Nb", "Nb", "Nb", "Nb", "Nb", "Nb", "Nb", "Nb", "Nb", "Nb", "Nb", "Nb", "C", "C", "C", "C", "C", "C", "Nb", "Nb", "Nb", "Nb", "Nb", "Nb", "Nb", "Nb", "Nb", "Nb", "Nb", "Nb", "C", "C", "C", "C", "C", "C", "Nb", "Nb", "Nb", "Nb", "Nb", "Nb", "Nb", "Nb", "Nb", "Nb", "Nb", "Nb", "C", "C", "C", "C", "C", "C", "Nb", "Nb", "Nb", "Nb", "Nb", "Nb", "Au", "Au", "Au", "Au", "Au", "Au", "Au", "Au", "Au", "Au", "Au", "Au", "Au", "Au", "Au", "Au", "Au", "Au", "Au", "Au", "Au", "Au", "Au", "Au", "Au", "Au", "Au", "Au", "Au", "Au", "Au", "Au", "Au", "Au", "Au", "Au", "Au", "Au", "Au", "Au", "Au", "Au", "Au", "Au", "Au", "Au", "Au", "Au", "Au", "Au", "Au", "Au", "Au", "Au", "Au", "Au"], "positions_angstrom": [[-12.508, 6.728, 5.521], [-9.381, 6.728, 5.521], [-6.254, 6.728, 5.521], [-3.127, 6.728, 5.521], [-15.635, 6.728, 5.521], [-1.564, 1.067, 5.521], [-14.072, 8.199, 5.5], [-10.945, 8.199, 5.5], [-7.818, 8.199, 5.5], [-6.254, 2.538, 5.5], [-0.0, 2.538, 5.5], [-3.127, 2.538, 5.5], [-12.507, 9.68, 5.826], [-10.944, 4.019, 5.826], [-7.817, 4.019, 5.826], [-4.69, 4.019, 5.826], [-15.634, 9.68, 5.826], [-1.563, 4.019, 5.826], [-14.071, 8.012, 7.8], [-10.944, 8.012, 7.8], [-7.817, 8.012, 7.8], [-6.254, 2.35, 7.8], [0.0, 2.35, 7.8], [-3.126, 2.35, 7.8], [-12.508, 9.547, 7.972], [-10.944, 3.886, 7.972], [-7.817, 3.886, 7.972], [-4.69, 3.886, 7.972], [-15.635, 9.547, 7.972], [-1.563, 3.886, 7.972], [-15.635, 5.413, 8.168], [-12.508, 5.413, 8.168], [-9.381, 5.413, 8.168], [-6.254, 5.413, 8.168], [0.0, 5.413, 8.168], [-3.127, 5.413, 8.168], [-12.524, 9.33, 10.162], [-10.954, 3.664, 10.162], [-7.816, 3.684, 10.166], [-4.69, 3.704, 10.169], [-15.642, 9.348, 10.165], [-1.567, 3.708, 10.167], [-15.647, 5.216, 10.352], [-12.523, 5.199, 10.348], [-9.395, 5.2, 10.358], [-6.26, 5.225, 10.365], [-0.002, 5.239, 10.358], [-3.126, 5.252, 10.344], [-14.084, 6.737, 10.485], [-10.96, 6.724, 10.497], [-7.837, 6.737, 10.499], [-4.7, 6.78, 10.48], [-0.007, 1.103, 10.498], [-3.121, 1.13, 10.487], [-14.105, 10.745, 12.518], [-12.558, 5.042, 12.505], [-9.391, 5.034, 12.531], [-6.218, 5.116, 12.564], [-0.01, 5.121, 12.524], [-3.122, 5.165, 12.503], [-14.091, 6.525, 12.716], [-10.996, 6.487, 12.718], [-7.859, 6.522, 12.692], [-4.689, 6.636, 12.645], [-0.006, 0.932, 12.72], [-1.553, 6.662, 12.664], [-12.538, 8.0, 12.875], [-9.452, 7.961, 12.894], [-6.331, 8.017, 12.879], [-4.704, 2.429, 12.906], [-15.599, 8.026, 12.88], [-1.523, 2.423, 12.939], [-28.236, 14.945, 14.931], [-29.833, 17.753, 15.046], [-22.528, 15.097, 15.009], [-24.33, 17.53, 15.192], [-28.59, 11.979, 14.972], [-31.089, 15.021, 14.94], [-15.56, 11.923, 15.071], [-17.798, 13.773, 15.52], [-19.802, 15.66, 14.975], [-23.221, 12.236, 15.333], [-25.349, 14.844, 14.961], [-15.147, 14.878, 15.031], [-18.731, 11.025, 15.012], [-20.599, 12.935, 15.507], [-27.197, 14.581, 17.47], [-29.334, 16.445, 17.425], [-22.285, 13.468, 17.62], [-24.31, 15.542, 17.454], [-26.444, 17.408, 17.554], [-30.091, 13.653, 17.328], [-14.994, 10.053, 17.446], [-17.116, 12.007, 17.509], [-19.381, 14.163, 17.674], [-21.429, 16.211, 17.527], [-25.077, 12.718, 17.585], [-14.176, 12.893, 17.39], [-16.297, 14.915, 17.582], [-20.071, 11.199, 17.56], [-26.802, 12.916, 19.831], [-28.924, 14.938, 19.831], [-21.777, 11.703, 19.831], [-23.899, 13.725, 19.831], [-26.021, 15.747, 19.831], [-28.142, 17.769, 19.831], [-14.63, 8.468, 19.831], [-16.752, 10.49, 19.831], [-18.873, 12.512, 19.831], [-20.995, 14.534, 19.831], [-23.117, 16.556, 19.831], [-13.848, 11.299, 19.831], [-15.97, 13.321, 19.831], [-18.092, 15.343, 19.831], [-27.696, 16.151, 22.198], [-29.818, 18.173, 22.198], [-22.67, 14.938, 22.198], [-24.792, 16.96, 22.198], [-28.477, 13.321, 22.198], [-30.599, 15.343, 22.198], [-15.523, 11.703, 22.198], [-17.645, 13.725, 22.198], [-19.767, 15.747, 22.198], [-23.452, 12.108, 22.198], [-25.574, 14.129, 22.198], [-14.741, 14.534, 22.198], [-18.427, 10.894, 22.198], [-20.548, 12.916, 22.198]]}, "work_of_adhesion_is_capped": "The calculated work to part is larger than the metal's own work of cohesion, so the work of adhesion is the latter. The work to part is the interface's, and a margin of under about 0.1 J/m² doesn't settle which would break first.", "notes_on_the_results": {"warnings": ["The first layer's atoms have moved sideways against one another by 0.6 Å in rms, so that layer has turned or rearranged under the rest of the film, and the results are for that structure. In PET-MAD this placing takes 2.37 J/m² to part, against a median of 2.37 for all 16."]}, "run_times": ["search of a film's placings with PET-MAD (128 atoms): 66 s on 16 vCPUs (Intel Xeon).", "r²SCAN+rVV10 relaxation of a slab, 5 runs (56 to 128 atoms): 52 to 1,348 s each on 16 vCPUs (AMD EPYC)."]}